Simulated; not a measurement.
{"formula": "LuZn3P3", "space_group": "P6_3/mmc", "property": "spin–orbit splittings at the band edges", "method": {"name": "r²SCAN with spin–orbit coupling", "program": "dft", "known_error": "In our tests on 11 semiconductors with no atom heavier than tellurium, r²SCAN's split-off energies were typically 5% under the measured ones (in Carrier and Wei, arXiv:cond-mat/0403409), while its gaps are usually too narrow, and its spin splittings have had only one test against measurement (Sakano et al., arXiv:1205.3005)."}, "notes": ["The bands, and so the gap, were made self-consistent with spin–orbit coupling, with no atom moved.", "The crystal has an inversion, which with time reversal keeps every level twofold, so no band's spins are split."], "structure": {"cell": {"a": 3.941, "c": 19.655}, "sites": [["Lu", "2a", 0, 0, 0], ["Zn", "2c", "1/3", "2/3", 0.25], ["Zn", "4f", "1/3", "2/3", 0.6282], ["P", "2d", "1/3", "2/3", 0.75], ["P", "4f", "1/3", "2/3", 0.0823]], "relaxed_in": "r²SCAN", "starting_structure": "a calculated one, made by putting other elements into a structure from the Materials Project or the Crystallography Open Database and relaxing it with the learned potential PET-OMat"}, "values": {"r²SCAN_gap_without_the_coupling_eV": 0.53, "r²SCAN_gap_with_the_coupling_eV": 0.51, "valence_top_at": "Γ", "conduction_bottom_at": "M", "valence_spin_splitting_meV": 0, "valence_spin_splitting_coefficient_α_eV_Å": 0, "conduction_spin_splitting_meV": 0, "conduction_spin_splitting_coefficient_α_eV_Å": 0}, "ground_state": {"method": "r²SCAN", "program": "dft", "energy_above_hull_meV_per_atom": 0, "magnetic_order": "none"}, "notes_on_the_results": {"notes": ["Without the coupling, neither edge is a threefold level that lies clear of the other bands, so no split-off energy is given.", "The remaining notes are on the crystal's structure and ground state.", "At its size, the gap in r²SCAN is typically 20 to 40% too narrow, by our tests, and can be under half the real one."]}, "run_times": {"this_property": ["r²SCAN+SOC single point with band energies (14 atoms, 98 k-points, with a search for the band edges over many further k-points): 15 s on 16 vCPUs (Intel Xeon)."]}}